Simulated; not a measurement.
{"series": "Ions by the loss of F from TiFₙ, in the gas", "what_changes": "the number of F ligands, n", "about": "These values are gathered from the members' own records, and the series may have further members that aren't given here. A pair of members is compared in the methods that have both. The methods disagree on it if two put it in opposite orders, each by more than any stated margin, and it's otherwise too close to tell if one is within that margin. Signs are counted likewise. A percentage is null where the mean size is within the margin. Agreement between methods doesn't show that they're right.", "quantities": [{"quantity": "the threshold at 0 K of dissociative attachment, with the electron on what is lost, in eV", "methods_and_checks": ["A threshold is the least energy that an electron has to bring for the parts at rest, with no barrier or resonance calculated, and a negative one means that the step gives out energy. Single points in PySCF, in a triple-zeta basis with diffuse functions (quadruple zeta for CCSD(T)), on ωB97X-D3(BJ) structures, with a shared spin–orbit shift and, unless the value is vertical, zero-point energy. A member may never have been made. Each ion has the lowest form that any start reached. Other isomers weren't searched for, and may lie lower. Thresholds of attachment aren't checked against measurements."], "members": [{"member": "e⁻ + TiF → Ti + F⁻", "note": "The methods disagree on the spin of Ti: the quintet is lower in r²SCAN-D4, by up to 0.37 eV. The relaxed Ti is taken as the triplet in every method.", "ωB97M-V": 2.41, "PBE0-D3(BJ)": 2.83, "r²SCAN-D4": 3.28, "B2GP-PLYP-D3(BJ)": 2.35, "CCSD(T)": 2.36}, {"member": "e⁻ + TiF2 → TiF + F⁻", "ωB97M-V": 3.06, "PBE0-D3(BJ)": 3.04, "r²SCAN-D4": 3.16, "B2GP-PLYP-D3(BJ)": 3.1, "CCSD(T)": 3.24}, {"member": "e⁻ + TiF3 → TiF2 + F⁻", "ωB97M-V": 2.95, "PBE0-D3(BJ)": 2.99, "r²SCAN-D4": 3.17, "B2GP-PLYP-D3(BJ)": 2.96, "CCSD(T)": 3.13}, {"member": "e⁻ + TiF4 → TiF3 + F⁻", "ωB97M-V": 2.24, "PBE0-D3(BJ)": 2.37, "r²SCAN-D4": 2.73, "B2GP-PLYP-D3(BJ)": 2.35, "CCSD(T)": 2.42}], "agreement": {"margin": 0.05, "all methods": {"on_each_member's_sign": {"agree": 4, "disagree": 0}, "on_each_pair's_order": {"agree": 2, "disagree": 3, "too_close_to_tell": 1}}, "PBE0-D3(BJ) against ωB97M-V": {"on_each_member's_sign": {"agree": 4, "disagree": 0}, "on_each_pair's_order": {"agree": 5, "disagree": 0, "too_close_to_tell": 1}, "mean_difference": 0.142, "mean_absolute_difference_as_percent_of_the_mean_size": 5.7, "mean_absolute_difference_in_changes_between_members_as_percent_of_their_mean_size": 47.0}, "r²SCAN-D4 against ωB97M-V": {"on_each_member's_sign": {"agree": 4, "disagree": 0}, "on_each_pair's_order": {"agree": 3, "disagree": 2, "too_close_to_tell": 1}, "mean_difference": 0.42, "mean_absolute_difference_as_percent_of_the_mean_size": 15.8, "mean_absolute_difference_in_changes_between_members_as_percent_of_their_mean_size": 86.0}, "B2GP-PLYP-D3(BJ) against ωB97M-V": {"on_each_member's_sign": {"agree": 4, "disagree": 0}, "on_each_pair's_order": {"agree": 5, "disagree": 0, "too_close_to_tell": 1}, "mean_difference": 0.025, "mean_absolute_difference_as_percent_of_the_mean_size": 2.1, "mean_absolute_difference_in_changes_between_members_as_percent_of_their_mean_size": 18.0}, "CCSD(T) against ωB97M-V": {"on_each_member's_sign": {"agree": 4, "disagree": 0}, "on_each_pair's_order": {"agree": 5, "disagree": 1}, "mean_difference": 0.122, "mean_absolute_difference_as_percent_of_the_mean_size": 5.5, "mean_absolute_difference_in_changes_between_members_as_percent_of_their_mean_size": 23.0}}}, {"quantity": "the threshold at 0 K of dissociative ionisation, in eV", "methods_and_checks": ["A threshold is the least energy that an electron has to bring for the parts at rest, with no barrier or resonance calculated, and a negative one means that the step gives out energy. Single points in PySCF, in a triple-zeta basis with diffuse functions (quadruple zeta for CCSD(T)), on ωB97X-D3(BJ) structures, with a shared spin–orbit shift and, unless the value is vertical, zero-point energy. A member may never have been made. Each ion has the lowest form that any start reached. Other isomers weren't searched for, and may lie lower. The check that follows covers only the members that are marked as within it. On 16 measured thresholds of dissociative ionisation (of halomethanes, three hydrides and three carbonyls), ωB97M-V is off by a mean of 0.25 eV (2.1%), which passes the limit of 3% that was set beforehand, as do its trends."], "members": [{"member": "e⁻ + TiF → Ti⁺ + F + 2 e⁻", "note": "ωB97M-V is 0.44 eV from CCSD(T) for this value, so the main value is unsure.", "ωB97M-V": 12.34, "PBE0-D3(BJ)": 12.47, "r²SCAN-D4": 12.68, "B2GP-PLYP-D3(BJ)": 12.52, "CCSD(T)": 12.78}, {"member": "e⁻ + TiF2 → TiF⁺ + F + 2 e⁻", "ωB97M-V": 13.21, "PBE0-D3(BJ)": 13.26, "r²SCAN-D4": 13.58, "B2GP-PLYP-D3(BJ)": 13.34, "CCSD(T)": 13.51}, {"member": "e⁻ + TiF3 → TiF2⁺ + F + 2 e⁻", "ωB97M-V": 14.13, "PBE0-D3(BJ)": 14.1, "r²SCAN-D4": 14.33, "B2GP-PLYP-D3(BJ)": 14.2, "CCSD(T)": 14.35}, {"member": "e⁻ + TiF4 → TiF3⁺ + F + 2 e⁻", "ωB97M-V": 15.04, "PBE0-D3(BJ)": 14.96, "r²SCAN-D4": 15.06, "B2GP-PLYP-D3(BJ)": 15.06, "CCSD(T)": 15.17}], "agreement": {"margin": 0.05, "all methods": {"on_each_member's_sign": {"agree": 4, "disagree": 0}, "on_each_pair's_order": {"agree": 6, "disagree": 0}}, "PBE0-D3(BJ) against ωB97M-V": {"on_each_member's_sign": {"agree": 4, "disagree": 0}, "on_each_pair's_order": {"agree": 6, "disagree": 0}, "mean_difference": 0.0175, "mean_absolute_difference_as_percent_of_the_mean_size": 0.5, "mean_absolute_difference_in_changes_between_members_as_percent_of_their_mean_size": 7.9}, "r²SCAN-D4 against ωB97M-V": {"on_each_member's_sign": {"agree": 4, "disagree": 0}, "on_each_pair's_order": {"agree": 6, "disagree": 0}, "mean_difference": 0.232, "mean_absolute_difference_as_percent_of_the_mean_size": 1.7, "mean_absolute_difference_in_changes_between_members_as_percent_of_their_mean_size": 13.2}, "B2GP-PLYP-D3(BJ) against ωB97M-V": {"on_each_member's_sign": {"agree": 4, "disagree": 0}, "on_each_pair's_order": {"agree": 6, "disagree": 0}, "mean_difference": 0.1, "mean_absolute_difference_as_percent_of_the_mean_size": 0.7, "mean_absolute_difference_in_changes_between_members_as_percent_of_their_mean_size": 6.0}, "CCSD(T) against ωB97M-V": {"on_each_member's_sign": {"agree": 4, "disagree": 0}, "on_each_pair's_order": {"agree": 6, "disagree": 0}, "mean_difference": 0.272, "mean_absolute_difference_as_percent_of_the_mean_size": 2.0, "mean_absolute_difference_in_changes_between_members_as_percent_of_their_mean_size": 11.2}}}, {"quantity": "the threshold at 0 K of dissociative attachment, with the electron on what remains, in eV", "methods_and_checks": ["A threshold is the least energy that an electron has to bring for the parts at rest, with no barrier or resonance calculated, and a negative one means that the step gives out energy. Single points in PySCF, in a triple-zeta basis with diffuse functions (quadruple zeta for CCSD(T)), on ωB97X-D3(BJ) structures, with a shared spin–orbit shift and, unless the value is vertical, zero-point energy. A member may never have been made. Each ion has the lowest form that any start reached. Other isomers weren't searched for, and may lie lower. Thresholds of attachment aren't checked against measurements."], "members": [{"member": "e⁻ + TiF → Ti⁻ + F", "ωB97M-V": 5.68, "PBE0-D3(BJ)": 5.67, "r²SCAN-D4": 5.74, "B2GP-PLYP-D3(BJ)": 5.82, "CCSD(T)": 5.8}, {"member": "e⁻ + TiF2 → TiF⁻ + F", "ωB97M-V": 5.43, "PBE0-D3(BJ)": 5.45, "r²SCAN-D4": 5.72, "B2GP-PLYP-D3(BJ)": 5.54, "CCSD(T)": 5.5}, {"member": "e⁻ + TiF3 → TiF2⁻ + F", "ωB97M-V": 5.22, "PBE0-D3(BJ)": 5.37, "r²SCAN-D4": 5.62, "B2GP-PLYP-D3(BJ)": 5.32, "CCSD(T)": 5.37}, {"member": "e⁻ + TiF4 → TiF3⁻ + F", "note": "In the reference determinant of CCSD(T), TiF3⁻ is a mixture of spins (⟨S²⟩ is 0.57, against 0.00 for a pure singlet), which makes CCSD(T) less sure.", "ωB97M-V": 4.51, "PBE0-D3(BJ)": 4.7, "r²SCAN-D4": 5.16, "B2GP-PLYP-D3(BJ)": 4.79, "CCSD(T)": 4.78}], "agreement": {"margin": 0.05, "all methods": {"on_each_member's_sign": {"agree": 4, "disagree": 0}, "on_each_pair's_order": {"agree": 5, "disagree": 0, "too_close_to_tell": 1}}, "PBE0-D3(BJ) against ωB97M-V": {"on_each_member's_sign": {"agree": 4, "disagree": 0}, "on_each_pair's_order": {"agree": 6, "disagree": 0}, "mean_difference": 0.0875, "mean_absolute_difference_as_percent_of_the_mean_size": 1.8, "mean_absolute_difference_in_changes_between_members_as_percent_of_their_mean_size": 19.6}, "r²SCAN-D4 against ωB97M-V": {"on_each_member's_sign": {"agree": 4, "disagree": 0}, "on_each_pair's_order": {"agree": 5, "disagree": 0, "too_close_to_tell": 1}, "mean_difference": 0.35, "mean_absolute_difference_as_percent_of_the_mean_size": 6.7, "mean_absolute_difference_in_changes_between_members_as_percent_of_their_mean_size": 50.5}, "B2GP-PLYP-D3(BJ) against ωB97M-V": {"on_each_member's_sign": {"agree": 4, "disagree": 0}, "on_each_pair's_order": {"agree": 6, "disagree": 0}, "mean_difference": 0.158, "mean_absolute_difference_as_percent_of_the_mean_size": 3.0, "mean_absolute_difference_in_changes_between_members_as_percent_of_their_mean_size": 15.3}, "CCSD(T) against ωB97M-V": {"on_each_member's_sign": {"agree": 4, "disagree": 0}, "on_each_pair's_order": {"agree": 6, "disagree": 0}, "mean_difference": 0.153, "mean_absolute_difference_as_percent_of_the_mean_size": 2.9, "mean_absolute_difference_in_changes_between_members_as_percent_of_their_mean_size": 16.9}}}]}